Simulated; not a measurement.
{"formula": "Y2Co2In", "space_group": "C2/c", "property": "Bader charges", "method": {"name": "r²SCAN, with Bader's analysis of the density", "program": "our DFT code", "known_error": "In our tests on over 100 crystals, our DFT code's and VASP's mean charges of an element differed by 0.01 e in the median, and by about 0.3 e at most, in perchlorates, where our DFT code's match a calculation with all the electrons."}, "notes": ["A Bader charge is not an oxidation state: in a salt it's usually smaller, and in an alloy it also counts how the atoms share the space.", "Our own script averages the atoms' charges, and gives any maximum of the density on a bond between two like atoms of a non-metal or metalloid to those atoms.", "Electrons between the atoms, as in an electride, count as an atom's unless the density has a maximum there.", "The remaining notes are on the crystal's structure and ground state.", "r²SCAN puts the magnetic metals Cr, Fe and Co too low in energy beside many of their compounds, so one that has been made can seem unstable, most of all where that element is among its competing phases.", "r²SCAN can give a metal moments that are too large, or that the real one lacks, and can choose the wrong order."], "caution": "The crystal's structure or ground state is in some doubt; see the notes after the results.", "values": {"mean_charges_e": {"Y": 1.53, "Co": -1.12, "In": -0.82}, "mean_basin_volumes_Å3": {"Y": 16.7, "Co": 21.0, "In": 26.7}}, "structure": {"cell": {"a": 9.768, "b": 5.518, "c": 7.812, "beta": 104.26}, "sites": [["Y", "8f", 0.1485, 0.1451, 0.1474], ["Co", "8f", 0.1522, 0.3454, 0.5017], ["In", "4e", 0, 0.6429, 0.25]], "relaxed_in": "r²SCAN", "starting_structure": "a guess, made by putting other elements into a known structure and scaling its cell"}, "ground_state": {"method": "r²SCAN", "program": "our DFT code", "energy_above_hull_meV_per_atom": 104, "magnetic_order": "antiferromagnetic"}, "notes_on_the_results": {"notes": ["The remaining notes are on the crystal's structure and ground state.", "Another structure of this formula, one built by analogy with a form of Y₂Ni₂In, in space group Cmmm, lies 91 meV per atom below the crystal."]}, "run_times": {"this_property": ["Our DFT code, r²SCAN single point with Bader charges (10 atoms, 450 k-points, spin-polarised): 3.2 min on 16 vCPUs (Intel Xeon)."]}}